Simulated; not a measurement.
{"formula": "Cu2Au2Ge", "space_group": "C2/m", "property": "optical response and colour of a metal", "method": {"name": "r²SCAN", "program": "dft", "known_error": "In our tests on 21 metals, its reflectance near 633 nm missed the measured one by 4 percentage points in the median, but by 19 to 28 in copper, TiN and AuAl₂, and in an earlier test by 38 in VN."}, "notes": ["The spectrum is that of independent particles, without local fields or spin–orbit coupling. The free electrons' damping isn't calculated, but taken as 0.1 eV. The transitions between bands are smeared by 0.1 eV, and their lifetimes, which would smooth peaks and dips, are left out.", "A reflectance is a flat surface's at normal incidence, and the colour is that of its mirror reflection in daylight. They and ε are means over polarisations. The film is free-standing and has that mean ε, and the sunlight is AM1.5G. The sphere is far smaller than the wavelength, and a value for a range is a mean over photon energy.", "r²SCAN puts the filled d bands of Cu and Au too high, so any transitions from them begin too low, in a true metal by some tenths of an eV.", "The lowest plasmon is taken as the first energy at which ε₁ rises through zero with an ε₂ under 2, or under 5 if that zero is sharp. The strongest peak of energy loss can lie far higher. Over 8 eV ε₁ often grazes zero, so the plasmon can be many eV wide, and another zero could have counted. Its energy hasn't been tested against measurement."], "structure": {"cell": {"a": 7.389, "b": 4.644, "c": 4.753, "beta": 111.9}, "sites": [["Cu", "4i", 0.1877, 0, 0.5657], ["Au", "4i", 0.3904, 0, 0.1933], ["Ge", "2a", 0, 0, 0]], "relaxed_in": "r²SCAN", "starting_structure": "a calculated one from the Alexandria database"}, "values": {"unscreened_plasma_energy_of_free_electrons_eV": 6.78, "least_unscreened_plasma_energy_over_polarisations_eV": 5.67, "polarisation_of_plasmon_and_onset": "in the direction in which the crystal conducts best", "lowest_plasmon_eV": 12.31, "interband_onset_eV": null, "reflectance_percent": {"450 nm": 57, "550 nm": 62, "633 nm": 65, "650 nm": 67}, "permittivity_at_633_nm": {"ε1": -11, "ε2": 18}, "interband_ε2": {"0.5 eV": 44, "0.75 eV": 34, "1 eV": 32, "1.25 eV": 34, "1.5 eV": 28, "2 eV": 17, "3 eV": 12, "5 eV": 6.4}, "plasmonic_quality_−ε1/ε2_at_633_nm": 0.6, "colour_CIELAB": {"L*": 83, "a*": 0, "b*": 5, "C*": 5}, "sunlight_absorbed_by_an_opaque_piece_percent": 31, "daylight_through_a_10_nm_film_percent": 25, "width_of_hyperbolic_range_eV": 0.0, "absorption_of_a_small_sphere_in_water_um2_per_um3": {"400 to 700 nm": 17, "700 to 1350 nm": 3.8}, "mean_interband_ε2_from_800_to_2500_nm": 34}, "ground_state": {"method": "r²SCAN", "program": "dft", "energy_above_hull_meV_per_atom": 134, "magnetic_order": "none"}, "notes_on_the_results": {"notes": ["The free electrons' plasma energy is 6.78 eV (7.4 along b, 7.1 perpendicular to the bc plane and 5.7 along c). The plasmon is given for light polarised in the direction in which the crystal conducts best. With the transitions between bands, the lowest plasmon lies at 12.31 eV, where that polarisation's ε₁ rises through zero and ε₂, with the free electrons' part, is 1.7.", "For light polarised in the direction in which the crystal conducts best, the ε₂ of the transitions between bands is already over 1 at 0.3 eV, the lowest energy that is looked at, so no onset is given. A clear window, in which it stays under 1 just above the plasmon, is looked for only where the plasmon lies under 5 eV.", "At 633 nm, depending on the polarisation, the reflectance runs from 60 to 70%, a contrast of 9 points by the unrounded values.", "The absorption of a small sphere of it in water has no strong, clear peak between 0.5 and 5 eV, but rises to 81 μm² per μm³ by 5 eV. The sphere's plasmon needs ε₁ near −3.5 and a small ε₂.", "From 1.17 eV to 1.24 eV, ε₁ is negative for one polarisation and positive for another. But to count as hyperbolic it has to be larger in size than ε₂ in both, and no such range is 0.05 eV wide. Within that stretch it comes nearest at 1.20 eV, where ε is −31 + 34i along b and 0.73 + 36i perpendicular to the ab plane."]}, "run_times": {"this_property": ["r²SCAN single point with independent-particle optics (5 atoms, 800 k-points, 70 bands, k·p interpolation between the k-points): 81 s on 4 vCPUs (AMD EPYC)."]}}